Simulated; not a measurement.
{"formula": "Pd2Al", "space_group": "Pnma", "property": "surface energy and work function", "of": {"face": "(1 0 0)", "termination": "Pd, with Pd at 1.12 Å beneath it as cut"}, "method": {"name": "r²SCAN on a slab", "program": "dft", "known_error": "In our r²SCAN tests, work functions were 0.2 eV too low on average and up to 0.7 (37 faces of 16 crystals), and five elements' mean surface energies within 21% of measurement; compounds' are untested."}, "notes": ["The surface stress is rough: in our test on one face of a metal, it went from 0.8 to 1.9 N/m with the mesh and the thickness.", "The cut isn't flat, but goes round some atoms.", "The cut breaks 31.5 Pd–Al (2.57 to 2.89 Å) and 31.5 Pd–Pd (2.78 to 2.90 Å) bonds per nm², for the two new faces together.", "The slab is bare and stoichiometric. A learned potential (PET-OMat) chose its cut and starting positions, from which r²SCAN relaxed it. A reconstruction may have been missed, and no other thickness was tried."], "caution": "The crystal's structure or ground state is in some doubt; see the notes after the results.", "structure": {"cell": {"a": 5.422, "b": 4.067, "c": 7.801}, "sites": [["Pd", "4c", 0.0425, 0.25, 0.2114], ["Pd", "4c", 0.1647, 0.25, 0.5667], ["Al", "4c", 0.1949, 0.25, 0.895]], "relaxed_in": "r²SCAN", "starting_structure": "a calculated one from the Materials Project", "slab": {"atoms": 24, "thickness_A": 10.8, "surface_cell": {"a": 4.07, "b": 7.8, "gamma": 90.0}}}, "values": {"surface_energy_J_per_m2": 1.79, "work_function_eV": 4.14, "tensile_surface_stress_averaged_over_directions_N_per_m": 0.8, "outer_atoms_move_out_from_slab_middle_A": {"Pd": -0.17}}, "ground_state": {"method": "r²SCAN", "program": "dft", "energy_above_hull_meV_per_atom": 0, "magnetic_order": "none"}, "notes_on_the_results": {"notes": ["Another cut of this face gives 1.75 J/m².", "The remaining notes are on the crystal's structure and ground state.", "Learned potentials relaxed some other structures of this formula and put them higher, and DFT didn't calculate them, so one may still be lower."]}, "run_times": {"this_property": ["The learned potential PET-OMat, first guess at the structure, which DFT may not use (12 atoms): 14 s on 4 vCPUs (AMD EPYC).", "The learned potential PET-OMat, screening and relaxations of candidate slabs, 3 runs (at most 112 atoms): from 30 s (1 face) to 2.2 min (14 faces) on 16 vCPUs (AMD EPYC), summing to 3.6 min.", "r²SCAN relaxation in a fixed cell, 5 runs (cell with vacuum): from 34 s (24 atoms, 45 k-points, 4 steps) to 3.2 min (60 atoms, 20 k-points, 4 steps) on 16 vCPUs, summing to 6.7 min.", "r²SCAN single point, 8 runs: from 10 s (12 atoms, 1,260 k-points) to 85 s (60 atoms, 42 k-points, cell with vacuum) on 16 vCPUs, summing to 4.5 min.", "Together these used 4.0 vCPU-hours.", "These runs were for 5 cuts of its faces together."]}}